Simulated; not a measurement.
{"film": "amorphous In–Ga–Zn oxide (In:Ga:Zn = 4:2:3)", "defect": "one added H", "method": "Plane-wave PAW DFT in VASP 6.6.1, with the potentials In_d, Ga_d_GW, Zn, O and H, at 450 eV, in a periodic amorphous cell of about 72 metal atoms, made self-consistent at the one k-point (¼, ¼, ¼). Each run begins with a rough one in PBEsol, which in a charged cell gives a BRMIX warning, as it starts from neutral atoms. Every run is a single point at a structure that r²SCAN relaxed in our DFT code, in a cell that a learned potential had quenched. A defect's structure is a minimum from a search about one site. It needn't be the lowest there, nor its charge the stable one. The cell has one defect for about 100 O, and a uniform background cancels any charge. Its O are matched to the perfect film's by the least movement, which also names any vacant site, and a distance from the defect is from the nearest of that site and its H. r²SCAN and LAK are meta-GGAs, and HSE06 is a screened hybrid. A quadrupole coupling, as NMR sees it, is C_Q = eQV_zz/h, where V_zz is the largest principal value in size of the electric field gradient at the nucleus, with the atoms at rest and no spin. η is that tensor's asymmetry, from 0 to 1, and near 1 the sign of C_Q means little. Q is 2.85783 for ²H, −25.58 for ¹⁷O, 772 for ¹¹⁵In, 107 for ⁷¹Ga and 122 for ⁶⁷Zn, in mb (Pyykkö, Mol. Phys. 116, 1328, 2018), the last good to 8%. The cores are frozen, so their polarisation is left out. The atoms described are any H, any hydroxyl's O, the nearest metal to any H on metal and, where electrons are trapped, the nearby metal or pair of metals whose spheres gain most s electrons in r²SCAN. Beside an H, those must also match the metals that hold the electrons in our DFT code. If that leaves no O or no metal, the most changed one is added, which is that within 4 Å whose 1s level the defect moves most, up or down. In, Ga and Zn count as bonded to O within 2.65, 2.35 and 2.5 Å, and to H within 2.45, 2.2 and 2.25, and H to O within 1.3.", "film's_making": "The film is modelled by 6 cubic, periodic and stoichiometric cells of 168 atoms, with no surface and no hydrogen of their own. A learned potential cooled each from a melt, at 10 K/ps from 1,900 to 700 K, at no pressure. 2 more of this film's cells were dropped for beginning to crystallise. r²SCAN relaxed the cells to zero pressure, though a cube keeps a shear stress of about 1 GPa, and aged them: it put a vacancy (neutral, and +2) or a proton at each O, or a hydride beside each metal atom, relaxed, undid that and relaxed again, and kept any form that was over 0.04 eV lower with no O–O or metal–metal bond. A wider search can still find lower ones. A sputtered or ALD film isn't made so, and its structure may differ.", "known_errors": "Against PySCF's r²SCAN with all electrons in 11 small molecules, the gradients at In, Ga and Zn were on average 10 to 12% too small with the usual potentials, and 2 to 4% with semicore ones, which free the next s and p shells. With either they were about 4% too small at O, and 3% too large at H. In four cells of amorphous InGaZnO₄, semicore potentials raised In's by 10%, Ga's by 9% and Zn's by 4%. No value here is corrected for that. In five defects' cells with the usual potentials, a cutoff of 600 eV or four k-points moved an element's in r²SCAN by under 1% on average. No larger cell was tried, and no second code has repeated a film.", "lab_check": "Against seven measured couplings of Zn, Ga and O in crystalline oxides and hydroxides, r²SCAN's median miss was 20%, which misses our bar of 15%, LAK's 20% and HSE06's 18%. r²SCAN's were 20 to 26% too small at three Ga, 43% at the one Zn, and up to 17% too large at three O. With semicore potentials, which we tried afterwards, its median miss was 18%. We found none at In or H, or in a film.", "series": "Quadrupole couplings: added H atoms in amorphous In–Ga–Zn oxide (In:Ga:Zn = 4:2:3)", "cell": {"name": "cell 1, site 121", "atoms_with_no_defect": "In32 Ga16 Zn24 O96", "side_Å": 12.83, "film's_density_g/cm³": 6.04}, "charge": "+1", "hydrogen_is": "a hydroxyl", "atoms_within_4_Å_of_the_defect_or_described_below,_by_their_numbers_in_this_cell,_xyz_in_Å": "H 168: 0.00 0.00 0.00; O 158: -0.89 0.20 0.39; O 124: 1.44 -0.14 -0.85; Zn 66: -1.55 1.13 -1.28; Zn 49: -0.33 1.47 1.90; In 15: 1.98 -1.72 0.76; In 20: -1.80 -1.54 1.58; O 97: 0.30 -2.15 1.86; Ga 37: 1.09 -1.18 -2.41; O 116: -0.13 2.35 -1.72; Ga 44: 2.92 0.91 -0.41; O 166: 1.36 -2.77 -0.91; O 164: 0.74 2.95 1.17; O 76: 0.81 0.59 3.14; O 136: 3.08 0.08 1.30; O 121: -0.53 -2.19 -2.49; O 161: -2.19 -2.67 -0.19; Ga 45: 0.27 3.68 -0.51; O 135: -2.20 0.42 -3.04; O 98: -3.13 2.10 -0.60; In 12: -0.52 -3.74 -0.81; O 96: -3.56 -0.32 1.50; O 100: 0.77 0.03 -3.86; O 95: -2.04 1.83 2.84", "about_this_form": ["This form is a minimum in r²SCAN, but not in HSE06. Relaxing it in HSE06 in our DFT code led to another structure, with a move of 0.6 Å. All values here, HSE06's included, are at r²SCAN's structure.", "The film doesn't go back once this defect is undone, so its changes include a lasting rearrangement."], "nuclei": [{"nucleus": "²H of atom 168", "is": "a hydroxyl's H", "neighbours_(and_how_many_O_each_metal_has)": "nearest O at 0.993 and 1.68 Å; its O has Zn at 2.02 Å (4 O), Zn at 2.05 Å (4 O), In at 2.30 Å (6 O)", "C_Q_MHz": {"r²SCAN": 0.209, "LAK": 0.207, "HSE06": 0.209}, "η": {"r²SCAN": 0.05, "LAK": 0.05, "HSE06": 0.05}}, {"nucleus": "¹⁷O of atom 158", "is": "a hydroxyl's O", "neighbours_(and_how_many_O_each_metal_has)": "Zn at 2.02 Å (4 O), Zn at 2.05 Å (4 O), In at 2.30 Å (6 O); H at 0.993 Å", "from_the_defect_Å": 0.99, "in_the_perfect_film": "Zn at 1.93 Å (4 O), Zn at 2.01 Å (4 O), In at 2.17 Å (6 O), In at 2.24 Å (6 O)", "moved_from_there_Å": 0.22, "in_the_perfect_film_in_r²SCAN": {"C_Q_MHz": -2.02, "η": 0.59}, "C_Q_MHz": {"r²SCAN": -3.79, "LAK": -4.1, "HSE06": -3.87}, "η": {"r²SCAN": 0.58, "LAK": 0.51, "HSE06": 0.56}}, {"nucleus": "¹¹⁵In of atom 15", "is": "the most changed metal within 4 Å", "neighbours": "O at 2.05, 2.07, 2.14, 2.17 and 2.32 Å; nearest metal Ga at 3.02 Å", "from_the_defect_Å": 2.72, "in_the_perfect_film": "O at 2.04, 2.15, 2.17, 2.17, 2.21 and 2.49 Å; nearest metal Ga at 2.92 Å", "moved_from_there_Å": 1.19, "in_the_perfect_film_in_r²SCAN": {"C_Q_MHz": -212, "η": 0.04}, "C_Q_MHz": {"r²SCAN": 190, "LAK": 189, "HSE06": 199}, "η": {"r²SCAN": 0.66, "LAK": 0.65, "HSE06": 0.67}}], "other_atoms_within_4_Å": {"columns": "the atom (and its neighbours), its distance from the defect in Å, C_Q in MHz in the perfect film in r²SCAN, the same here in r²SCAN, LAK and HSE06, and η here in r²SCAN", "rows": ["O 124 (InGa2) 1.68 -4.77 -4.24 -4.08 -4.36 0.87", "Zn 66 (4 O) 2.30 -24.5 12.2 12.5 12.4 0.51", "Zn 49 (4 O) 2.42 9.6 12.9 13.3 13.3 0.35", "In 20 (6 O) 2.85 175 207 207 220 0.38", "O 97 (In3Zn) 2.85 2.29 -3.29 -3.09 -3.50 0.60", "Ga 37 (5 O) 2.90 4.6 8.7 8.7 9.0 0.25", "O 116 (InGaZn) 2.92 5.57 5.31 4.91 5.55 0.52", "Ga 44 (4 O) 3.08 20.3 -19.6 -19.7 -20.7 0.98", "O 166 (In2GaZn) 3.22 1.70 1.94 1.80 2.07 0.43", "O 164 (GaZn3) 3.26 3.61 3.43 3.27 3.55 0.70", "O 76 (GaZn2, was InGaZn2) 3.30 2.82 4.35 3.99 4.55 0.56", "O 136 (In2Ga2) 3.34 2.84 -2.05 -1.94 -2.15 0.82", "O 121 (In2Ga2) 3.36 3.27 3.23 3.11 3.29 0.57", "O 161 (In3) 3.46 6.19 6.44 5.97 6.74 0.12", "Ga 45 (4 O) 3.72 -8.4 -9.6 -9.6 -9.9 0.67", "O 135 (InGaZn2) 3.77 4.19 5.36 5.12 5.51 0.27", "O 98 (In2Zn2) 3.82 1.75 1.45 1.37 1.58 0.17", "In 12 (5 O) 3.86 78 117 115 122 0.83", "O 96 (In2Zn) 3.88 5.70 5.87 5.37 6.14 0.41", "O 100 (InGaZn) 3.94 4.29 4.40 4.14 4.59 0.62", "O 95 (InZn3) 3.94 -1.74 -1.46 -1.37 -1.48 0.65"]}, "run_times": ["r²SCAN ground state, with core levels and field gradients, in VASP, 2 runs (168 to 169 atoms): 425 to 974 s each on 16 vCPUs (Intel Xeon).", "LAK ground state, with core levels and field gradients, in VASP (169 atoms): 757 s on 16 vCPUs (Intel Xeon).", "HSE06 ground state, with core levels and field gradients, in VASP (169 atoms): 3,129 s on 16 vCPUs (Intel Xeon)."]}